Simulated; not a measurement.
{"formula": "Na2BeB2O5", "space_group": "C2/c", "property": "point defect", "of": {"defect": "Be vacancy"}, "method": {"name": "r²SCAN supercell at one k-point, searched from several starting structures in PBEsol, corrected for its size, and set against HSE06's band edges", "program": "VASP 6.6.1, with our DFT code for the band edges and the permittivity, and pydefect 0.10.1 for the correction"}, "notes": ["Charges from +2 to −2 were calculated, in a supercell of 80 atoms whose images lie 9.7 Å apart. There, at one mean-value k-point, away from Γ, VASP relaxed 36 defect structures with PBEsol, and then, with r²SCAN, the best at each charge that the defect held. A relaxation stops, often at its first step in the second functional, once it is predicted to gain under 4 meV more in the first or 8 meV in the second, and that gain is counted. One that runs out of steps may have up to 50 meV left. The size correction (after Kumagai and Oba) uses a static permittivity of 4.6 to 6.1 by axis.", "At a charge of 0 or above, the vacancy's holes can bond the anions around it in many ways. So further starting structures brought those anions together, or moved one towards the empty site. The most promising new structures, if any, were also relaxed in r²SCAN, and count where it finds them clearly lower. A still lower one isn't ruled out.", "The remaining notes are on the crystal's structure and ground state.", "The gap in r²SCAN is typically 20 to 30% too narrow, by our tests."], "caution": "Some of these results are doubtful; see the notes after them.", "structure": {"cell": {"a": 5.782, "b": 8.143, "c": 8.868, "beta": 100.28}, "sites": [["Na", "8f", 0.0148, 0.1948, 0.0749], ["Be", "4e", 0, 0.7904, 0.25], ["B", "8f", 0.1652, 0.4928, 0.6768], ["O", "4e", 0, 0.4267, 0.25], ["O", "8f", 0.1559, 0.3277, 0.6588], ["O", "8f", 0.1697, 0.0888, 0.8722]], "relaxed_in": "r²SCAN", "starting_structure": "a measured one from the Crystallography Open Database"}, "values": {"stable_charges": null, "transition_levels": null, "formation_energy_with_fermi_level_at_valence_band_top_eV": null, "formation_energy_with_fermi_level_in_mid_gap_eV": null}, "ground_state": {"method": "r²SCAN", "program": "our DFT code", "energy_above_hull_meV_per_atom": 0, "magnetic_order": "none"}, "notes_on_the_results": {"notes": ["The band edges are HSE06's, by our DFT code, 6.8 eV apart. Aligned by the mean electrostatic potential, HSE06's valence-band top lies 0.84 eV below r²SCAN's, and its conduction-band bottom 0.29 eV above r²SCAN's, whose gap is 5.63 eV with the supercell's settings. Unless it is said below, a deep level stays put while those edges move, so its depth changes by that edge's shift.", "The defect's levels aren't settled, since at a charge of +1 a run didn't finish or didn't settle.", "The study goes on without counting those runs of the defect, so none of the numbers below is settled. That leaves no calculated state at a charge of +1, though one there may be stable. It may lie far lower, so any formation energy below may be far too high, and any charge beyond those that were calculated is a guess. As the Fermi level rises through the gap, the defect's charge goes from +2 to 0, then −1, then −2. (+2/0) isn't settled: at a charge of +1, a state that holds its electron may be missing. Whatever that state's energy, the charges +2 and 0 cross 0.76 eV above the valence-band top and 6.00 eV below the conduction-band bottom. The charge of 0 may not be stable at all, since the state at a charge of +1 may lie lower. (0/−1) lies 2.31 eV above the valence-band top and 4.45 eV below the conduction-band bottom. (−1/−2) lies 3.12 eV above the valence-band top and 3.64 eV below the conduction-band bottom.", "At a charge of −2, its 4 nearest O (at first 1.64 Å away) move by 0.3 to 0.6 Å outwards. At a charge of −1, with one unpaired electron and 82% of the atoms' spin on two O, its 4 nearest O (at first 1.64 Å away) move by up to 0.6 Å outwards. At a charge of 0, its 4 nearest O (at first 1.64 Å away) move by up to 0.6 Å outwards and 0.2 Å inwards, and two O have formed a bond of 1.48 Å. At a charge of +2, its 4 nearest O (at first 1.64 Å away) move about 0.15 Å inwards, and 4 atoms have between them formed 2 O–O bonds of 1.49 Å.", "Formation energy, not settled: 2.60 eV with the Fermi level in mid-gap (2.41 eV at the valence-band top and −4.16 eV at the conduction-band bottom), under the conditions of growth that favour the defect most, with a chemical potential, counted from the element at 0 K, of −5.00 eV for Be, in equilibrium with O₂ gas at 1000 K and 1 bar and solid NaBO₂ from the Materials Project. Under the conditions that favour it least, it costs 3.77 eV more. Where the energy is below zero, the defect would form until it had moved the Fermi level.", "At a charge of −1 the defect can capture an electron from the conduction-band bottom, which frees 3.64 eV. Its luminescence isn't settled, since its levels aren't, so these numbers are only for information. The atoms then move, by 2.9 amu^½ Å in mass-weighted distance, and give 1.54 eV to phonons, so the emission peaks at 2.10 eV. Of that relaxation, 0.48 eV is the correction for the cell's size, mostly for the ions' polarisation beyond it. The motion and its forces are only those within the cell. By the forces that set off that motion, the phonons' mean energy is 84 meV, and so the Huang–Rhys factor is 18. That makes the band 0.85 eV wide at half its height in the cold, and 0.88 eV at 300 K. The two states' parabolas cross 0.72 eV up, which is the classical barrier to capture without light. Any error in HSE06's gap passes into these energies.", "These further numbers aren't settled. With a calculated band mass of 0.56 free-electron masses, a hydrogen-like model would bind the electron at a charge of +1 by roughly 1 eV, though it doesn't hold for so tight an orbit."], "on_the_method": {"known_error": "This sort of defect wasn't checked systematically, but donors' levels deeper than 0.1 eV were 0.4 eV from measured ones on average, and anion vacancies' 0.6 eV; formation energies were 0.5 eV off for Schottky and Frenkel pairs, nearly all in halides, and a like calculation of neutral oxygen vacancies was 0.8 eV off."}}, "run_times": {"this_property": ["Our DFT code, r²SCAN single point (20 atoms, 42 k-points): 16 s on 4 vCPUs (Intel Xeon).", "Our DFT code, HSE06 single point with band energies (20 atoms, 30 k-points, bands at 2 k-points): 78 s on 16 vCPUs (Intel Xeon).", "Our DFT code, r²SCAN single point with band energies (20 atoms, 108 k-points, bands at 4 k-points): 22 s on 4 vCPUs (Intel Xeon).", "Our DFT code, r²SCAN DFPT Γ-point phonons, permittivity and Born charges with their ground state (20 atoms, 42 k-points, further k-points of its own for the field's response): 41 s on 16 vCPUs (Intel Xeon).", "pydefect, finite-size charge corrections, 30 runs: 1 to 2 s each on 4 vCPUs, summing to 59 s.", "Its runs, timed or not, include those on the perfect crystal, and any on an element, but not those behind its hull of competing phases."]}}